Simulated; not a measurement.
{"formula": "Li12Mo5O17", "space_group": "P-1", "property": "refractive index and optical absorption", "method": {"name": "r²SCAN+U by independent particles, moved to HSE06's gap, without excitons, local fields, phonons or spin–orbit coupling", "program": "dft", "known_error": "We have no test on magnets, and in our tests on 54 other crystals with direct gaps over 1.2 eV, it missed the refractive index measured below the gap by 3% on average."}, "notes": ["In a magnet one shift for all transitions is crude, and those within an ion's own shell, which colour many such crystals, are missing. Its magnetic order, with its orbitals, has less symmetry than the given structure, and so adds to any difference between polarisations. Domains, or warmth, would average that part out.", "The onsets share the error of HSE06's gap. In our one test on a magnet of a 4d or 5d metal HSE06's gap was about 2 eV wider than the measured one, and in 44 magnetic insulators of 3d metals it missed by 0.7 eV on average.", "Coordinates of k are in the reciprocal axes of the conventional cell.", "The remaining notes are on the crystal's structure and ground state.", "The gap in r²SCAN+U may be too narrow, but a U on Mo or W can also open a gap in a crystal that is really a metal.", "r²SCAN+U can choose the wrong magnetic order, or give one to a crystal that really has none."], "caution": "Some of these results are doubtful; see the notes after them.", "values": {"refractive_index_at_long_wavelengths": 2.21, "electronic_permittivity": 4.91, "refractive_index_at_589_nm": 2.24, "refractive_index_at_589_nm_by_polarisation": {"at 20° from c": 2.09, "at 12° from b": 2.21, "nearly perpendicular to the bc plane": 2.42}, "birefringence_at_long_wavelengths": 0.148, "birefringence_at_589_nm": 0.329, "abbe_number": null, "onset_of_direct_absorption_at_1_per_μm_eV": 1.75, "onset_above_band_gap_eV": 0.23, "onset_of_direct_absorption_at_10_per_μm_eV": 3.92, "direct_absorption_at_589_nm_per_μm": 5.1, "efficiency_of_an_ideal_solar_cell_0.5_μm_thick_by_direct_absorption_percent": 23.8}, "structure": {"cell": {"a": 6.544, "b": 9.037, "c": 11.516, "alpha": 100.88, "beta": 96.71, "gamma": 107.34}, "sites": [["Li", "2i", 0.0178, 0.1639, 0.0725], ["Li", "2i", 0.0481, 0.6655, 0.5785], ["Li", "2i", 0.0941, 0.4768, 0.2135], ["Li", "2i", 0.1066, 0.9797, 0.7267], ["Li", "2i", 0.1675, 0.8064, 0.3717], ["Li", "2i", 0.2035, 0.6316, 0.0121], ["Li", "2i", 0.2947, 0.7734, 0.8216], ["Li", "2i", 0.3488, 0.6047, 0.4444], ["Li", "2i", 0.3813, 0.0991, 0.9618], ["Li", "2i", 0.4267, 0.9184, 0.5972], ["Li", "2i", 0.4326, 0.4181, 0.106], ["Li", "2i", 0.4702, 0.7311, 0.2519], ["Mo", "2i", 0.1663, 0.3174, 0.8795], ["Mo", "2i", 0.223, 0.1323, 0.5176], ["Mo", "2i", 0.2516, 0.4561, 0.6585], ["Mo", "2i", 0.2833, 0.9552, 0.1596], ["Mo", "2i", 0.3085, 0.2762, 0.3033], ["O", "2i", 0.0073, 0.2453, 0.2487], ["O", "2i", 0.0407, 0.0834, 0.8902], ["O", "2i", 0.0457, 0.5755, 0.3953], ["O", "2i", 0.1133, 0.9123, 0.5419], ["O", "2i", 0.1256, 0.3962, 0.0356], ["O", "2i", 0.1591, 0.7312, 0.1856], ["O", "2i", 0.193, 0.2346, 0.6946], ["O", "2i", 0.2265, 0.5304, 0.8394], ["O", "2i", 0.2373, 0.0423, 0.3367], ["O", "2i", 0.2795, 0.356, 0.4789], ["O", "2i", 0.2935, 0.8745, 0.9957], ["O", "2i", 0.3468, 0.182, 0.1356], ["O", "2i", 0.3619, 0.6797, 0.6358], ["O", "2i", 0.4153, 0.507, 0.2802], ["O", "2i", 0.4371, 0.0167, 0.78], ["O", "2i", 0.4458, 0.3279, 0.9203], ["O", "2i", 0.4789, 0.8343, 0.4289]], "relaxed_in": "r²SCAN+U (U = 2.7 eV on Mo)", "starting_structure": "a calculated one from the Materials Project"}, "ground_state": {"method": "r²SCAN+U", "program": "dft", "energy_above_hull_meV_per_atom": 28, "magnetic_order": "ferrimagnetic", "kind_of_order_is_decided_in_this_method": false}, "notes_on_the_results": {"notes": ["Every transition is moved up by 0.27 eV, which makes the least direct gap 1.52 eV, as in HSE06. That is also its band gap, to within 0.02 eV.", "The transition across r²SCAN+U's least direct gap, at the zone-boundary point k = (−0.5, 0.5, 0.5), is forbidden or nearly so: its Kane energy 2|p|²/m is under 0.01 eV. The first transition at that point whose mean Kane energy is 1 eV or more lies 2.84 eV higher.", "Some polarisation reaches 1 per μm at 1.72 eV, and at 1.80 eV all of them do, a spread of 0.08 eV. The first polarisation lies at 9° from c and the last at 12° from a, 87° apart.", "Up to 9 eV, the mean ε₂, smoothed by 0.1 eV, has peaks of 1.3 at 2.0 eV, 0.54 at 3.5 eV and 4.1 at 5.4 eV.", "Light of 589 nm lies above the direct gap, so the index there is the real part of a complex one, which we haven't tested and which can change fast with the wavelength. The mean index doesn't rise from 656 nm to 486, where it is 2.43 and 2.25, so it has no Abbe number.", "Sunlight (AM1.5G) offers 28.5 mA/cm² above the band gap of 1.51 eV, of which a film 500 nm thick on a mirror, with no reflection at its front, absorbs 21.4. With only the radiative loss of a perfect absorber with that gap, a film's efficiency would be 23.8%.", "HSE06 can hold up moments and open a false gap in a compound of a 4d or 5d metal that is really a metal, as many ruthenates and molybdates are.", "The remaining notes are on the crystal's structure and ground state.", "The magnetic order is undecided, since the lowest states are too close to rank with confidence.", "The gap depends on the order: in r²SCAN+U and on the same k-points, another state, with opposed spins and no net moment, has a gap that is 0.09 eV wider.", "In its magnetic order, a distortion shifts atoms by up to 0.02 Å, which is averaged out in the structure that is given.", "A U works against bonds between atoms of Mo or W, and favours moments in their place. In this crystal, atoms of Mo or W have moments, and their polyhedra share edges or faces. Not all such neighbours really bond. But if these do, their moments, their couplings and the gap may be false, and a form with shorter bonds may be more stable. An oxide may also seem much more stable than it is: of 36 with such moments, the U lowered the energy above the hull in 28, and by over 100 meV per atom in 11."]}, "run_times": {"this_property": ["HSE06 single point with band energies, 2 runs (68 atoms, 18 k-points, bands at 8 k-points, spin-polarised): 4.2 to 4.5 min each on 32 vCPUs (AMD EPYC).", "PBEsol+U single point, 2 runs (68 atoms, 6 k-points, spin-polarised): 12 to 15 s each on 16 vCPUs (AMD EPYC).", "PBEsol+U search for the lowest filling of the orbitals (68 atoms, 6 k-points, spin-polarised, light settings): 2.1 min on 16 vCPUs (AMD EPYC).", "r²SCAN+U single point with independent-particle optics (68 atoms, 72 k-points, 416 bands, k·p interpolation between the k-points, spin-polarised): 8.7 min on 16 vCPUs (AMD EPYC).", "r²SCAN+U single point with independent-particle optics (68 atoms, 72 k-points, 1 k-point for the optics, 131 empty bands, spin-polarised): 14 min on 16 vCPUs (AMD EPYC).", "Together these used 11 vCPU-hours."]}}